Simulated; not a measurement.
{"formula": "KBi2CuS4", "space_group": "Cmc2_1", "property": "refractive index and optical absorption", "method": {"name": "r²SCAN by independent particles, moved to HSE06's gap, without excitons, local fields, phonons or spin–orbit coupling", "program": "dft", "known_error": "In our test on PbTe, whose gap spin–orbit coupling nearly closes, this method falsely made it a solar cell of 28% efficiency."}, "notes": ["If p, d or f levels of Bi form a band edge, spin–orbit coupling mixes them, which can brighten a weak or forbidden transition, though not one that parity forbids.", "The onsets share the error of HSE06's gap. In our tests on 56 compounds of Tl, Pb or Bi, HSE06 without spin–orbit coupling missed the measured gap by 0.5 eV on average, and was usually too wide.", "Coordinates of k are in the reciprocal axes of the conventional cell.", "The remaining notes are on the crystal's structure and ground state.", "The ground state's two gaps alone don't show whether spin–orbit coupling has inverted the bands.", "r²SCAN puts Cu's and Ag's filled d levels too high, so such a compound's gap is typically 0.6 to 1.1 eV too narrow, and can close.", "With spin–orbit coupling a gap in r²SCAN is usually too narrow, unless the bands are inverted, so it needn't be nearer the real one than the gap without."], "caution": "Some of these results are doubtful; see the notes after them.", "values": {"refractive_index_at_long_wavelengths": 3.06, "electronic_permittivity": 9.36, "refractive_index_at_589_nm": 3.59, "refractive_index_at_589_nm_by_polarisation": {"along a": 3.62, "along b": 3.45, "along c": 3.7}, "birefringence_at_long_wavelengths": 0.135, "birefringence_at_589_nm": 0.244, "abbe_number": null, "onset_of_direct_absorption_at_1_per_μm_eV": 1.68, "onset_above_band_gap_eV": 0.18, "onset_of_direct_absorption_at_10_per_μm_eV": 2.53, "direct_absorption_at_589_nm_per_μm": 2.3, "efficiency_of_an_ideal_solar_cell_0.5_μm_thick_by_direct_absorption_percent": 25.0}, "structure": {"cell": {"a": 4.022, "b": 13.821, "c": 14.33}, "sites": [["K", "4a", 0, 0.1112, 0], ["Bi", "4a", 0, 0.3493, 0.2098], ["Bi", "4a", 0, 0.3817, 0.827], ["Cu", "4a", 0, 0.1486, 0.5262], ["S", "4a", 0, 0.0158, 0.78], ["S", "4a", 0, 0.2546, 0.373], ["S", "4a", 0, 0.2671, 0.6431], ["S", "4a", 0, 0.4289, 0.0065]], "relaxed_in": "r²SCAN", "starting_structure": "a measured one from the Crystallography Open Database"}, "ground_state": {"method": "r²SCAN", "program": "dft", "energy_above_hull_meV_per_atom": 1, "magnetic_order": "none"}, "notes_on_the_results": {"notes": ["Spin–orbit coupling takes much of HSE06's gap, so this spectrum, which lacks it, may be far from the real one.", "Every transition is moved up by 0.62 eV, which makes the least direct gap 1.50 eV, as in HSE06. That is also its band gap.", "The transition across r²SCAN's least direct gap, at the zone-boundary point k = (0, 1, 0), is weak: its Kane energy 2|p|²/m is 0.09 eV, as a mean over polarisations (0.28 along a, 0.00 along b and 0.00 along c). The first transition at that point whose mean Kane energy is 1 eV or more lies 0.83 eV higher.", "The polarisations' onsets lie close together: their spread, from where one reaches 1 per μm to where all do, is 0.06 eV.", "Up to 8 eV, the mean ε₂, smoothed, has a peak of 18 at 3.6 eV.", "Light of 589 nm lies above the direct gap, so the index there is the real part of a complex one, which we haven't tested and which can change fast with the wavelength. The mean index rises by 0.5113 from 656 to 486 nm, for an Abbe number of 5.1, which doesn't count, since the crystal absorbs at or near those wavelengths.", "Sunlight (AM1.5G) offers 29.0 mA/cm² above the band gap of 1.50 eV, of which a film 500 nm thick on a mirror, with no reflection at its front, absorbs 22.8. With only the radiative loss of a perfect absorber with that gap, a film's efficiency would be 25.0%.", "Spin–orbit coupling, which is left out, narrows the least direct gap by 0.73 eV, and may move the onsets by as much. The absorption at 589 nm could then be much stronger. A solar cell's efficiency could be far from this one."]}, "run_times": {"this_property": ["HSE06 single point with band energies (16 atoms, 40 k-points, bands at 2 k-points): 36 s on 32 vCPUs (AMD EPYC).", "r²SCAN single point with independent-particle optics, 2 runs (16 atoms, 80 k-points): 50 s (1 k-point for the optics, 25 empty bands) and 15 min (73 empty bands) on 4 vCPUs (AMD EPYC).", "Together these used 81 vCPU-minutes."]}}